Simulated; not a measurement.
{"step": "Ru(tmm)* → Ru(CH2C(CH)CH2)* + H*", "covered_by": "O*, 12 in the cell, or 11.8 a nm²", "abbreviations": {"tmm": "trimethylenemethane, C4H6"}, "face": "Ru(0001)", "about": "Part of a network of reactions for the thermal atomic layer deposition of Ru on itself. The slab was cut from the crystal at rev-vdW-DF2's lattice (a = 2.711, c = 4.276 Å), and is 6.4 Å thick, with its lowest 50% of atoms held. In rev-vdW-DF2's tests of this slab with Cl, CO and an adatom, a finer k-mesh than the energies' moved an energy of adsorption by up to 0.01 eV (0.5%), a wider cell (where the site was the same) by 0.01 eV (0.6%), and more held layers by 0.07 eV (3.3%), where the percentages are of those energies' mean size.", "method": "Plane-wave PAW DFT in our DFT code. rev-vdW-DF2 made the structures and vibrations, from starts that learned potentials proposed, and r²SCAN+rVV10, optB88-vdW and RPBE are single points on those structures. optB88-vdW is close kin to rev-vdW-DF2, so their agreement shows little. RPBE has no dispersion, so it binds large fragments too weakly, to the slab and to each other. A star marks what is adsorbed. Energies are electronic, with no zero-point energy unless they say so. PET-MAD ran with D3 dispersion. The slab is Ru64, with its lowest 32 atoms held, in a cell of 1.02 nm² by 25 Å, with a dipole correction. Its k-mesh is 2×2 shifted for structures and 3×3 shifted for energies, which are extrapolated from a Gaussian smearing of 0.2 eV. Each energy had a search for lower electronic states. rev-vdW-DF2's also tested for a magnet, and the other methods have spin only where it found one. In a bond or a structure the slab's atoms are marked (s) and the layer's (l), and z is from the slab's highest atom under the layer alone. Atoms count as bonded within 1.22 times the sum of their covalent radii plus 0.1 Å, and hollows of different stacking aren't told apart. Wavenumbers are with the slab held still, so by the reduced mass the stretch of a bond to one of its atoms is too low, by up to about half where that atom is much the lighter. The layer is held still too, so the stretch of a heavy atom's bond to one of its light atoms can be several times too low. The layer's copies are spectators, and whatever the equation names is added to them. Every structure has that same count, which stay whole on the slab but are arranged anew, and its energy is taken against the layer alone, as its own search arranged it, which needn't be the lowest way. What is added can squeeze the spectators into the rest of a small cell, which can cost more than on a wide face at this coverage. Only a metal atom that is added, bare or in a complex, may bond to spectators, and not if one of its ligands is their like. Any other bond to one counts as another species, and so as another step. Whether such a layer would form, or last at a process's temperature, isn't tested here. Each reactant and product is at its lowest found, in a cell of its own with the whole layer.", "the_layer_alone_in_rev-vdW-DF2": {"copies_by_their_bonds": {"O to 3 Ru": 12}}, "search": "The learned potential PET-MAD began 18 scans and 40 guesses with the bonds half made, tried tops in 112 further arrangements of the spectators, and refined the lowest. DFT tried 2 of its lowest paths, and a lower one may exist. Moves between sites, of the spectators too, are taken to be faster than the step.", "known_errors": ["Against 15 barriers of small molecules on Ru, Rh, Ir and NiAl, derived from measurements (three are those of functionals that match molecular beams, one of them RPBE), the mean absolute error was 0.41 eV (46% of the mean size) in rev-vdW-DF2, 0.50 (55%) in r²SCAN+rVV10, 0.35 (39%) in optB88-vdW and 0.16 (18%) in RPBE. On average rev-vdW-DF2 put the 7 from the gas 0.56 eV (77%) too low, the 5 splittings on the surface 0.29 eV (31%) too low and the 3 recombinations 0.28 eV (22%) too high. In rev-vdW-DF2, 29 differences between them of over 0.2 eV (0.87 on average) were 58% off, and 86% had the right sign. So rev-vdW-DF2 missed our pass mark (0.2 eV and 25%, with differences under 50% off and 85% right in sign). RPBE met it. Trends between faces are barely tested. No measured case had a halogen, a precursor or a large ligand, or was on Mo or a silicide.", "In all 26 whole reactions that were checked against tabulated enthalpies (of metal halides, carbonyls and RuO₄), all four methods put the way from the gaseous precursor to the film too far uphill, by a mean 1.6 to 1.9 eV a molecule (47% to 57% of the mean size). Their spread doesn't show this error, and how it's shared among the steps is unknown.", "That check is of clean faces. Among spectators only two values were checked, water's binding among O on Ru and CO's barrier to burning among O on Rh (with 0.44 of a layer, against the measured 0.5), and the mean absolute error was 0.18 eV (20% of the mean size) in rev-vdW-DF2, 0.33 (37%) in r²SCAN+rVV10, 0.18 (21%) in optB88-vdW and 0.27 (30%) in RPBE. These are too few for a pass.", "A lower arrangement may exist. A fragment that is no step's reactant has seldom had such a start.", "Of 161 random states and tops on covered faces, a search twice as long from another seed found one lower by over 0.1 eV for 29 (18%), by 1.12 eV at most, and only a higher one for 25. It found one for 1 of the 2 that had none.", "In 14 random cases with no spin in the narrower cells, VASP's r²SCAN+rVV10 gave the saddles' heights over their two ends within 0.008 eV of this program's on average (1.0% of their mean size), and 0.04 eV at worst."], "outcome": "The top is a saddle that was converged on DFT's forces, with a negative curvature along its mode. DFT relaxations from its two sides gave the structures before and after it. Those could stop at 0.05 eV/Å, so either may be a shelf and no true minimum.", "top_above_the_reactants_eV": {"covered": {"rev-vdW-DF2": 1.67, "r²SCAN+rVV10": 1.7, "optB88-vdW": 1.81, "RPBE": 1.95, "range": "0.28 eV, 16% of their mean size (0.14 eV without RPBE)"}, "clean": {"rev-vdW-DF2": 0.43, "r²SCAN+rVV10": 0.48, "optB88-vdW": 0.43, "RPBE": 0.38}}, "top_above_the_products_eV": {"covered": {"rev-vdW-DF2": 0.68, "r²SCAN+rVV10": 0.77, "optB88-vdW": 0.66, "RPBE": 0.52, "range": "0.25 eV, 38% of their mean size (0.11 eV without RPBE)"}, "clean": {"rev-vdW-DF2": 0.82, "r²SCAN+rVV10": 0.88, "optB88-vdW": 0.87, "RPBE": 0.78}}, "reaction_energy_eV": {"covered": {"rev-vdW-DF2": 0.99, "r²SCAN+rVV10": 0.93, "optB88-vdW": 1.15, "RPBE": 1.43, "range": "0.50 eV, 44% of their mean size (0.22 eV without RPBE)", "signs": "agree"}, "clean": {"rev-vdW-DF2": -0.4, "r²SCAN+rVV10": -0.4, "optB88-vdW": -0.44, "RPBE": -0.4}}, "rise_of_the_top_from_the_clean_face_eV": {"rev-vdW-DF2": 2.53, "r²SCAN+rVV10": 2.6, "optB88-vdW": 2.41, "RPBE": 2.42, "range": "0.19 eV, 8% of their mean size (0.19 eV without RPBE)", "signs": "agree"}, "rates": {"about": "By transition-state theory, at kT/h over the highest in free energy of the top and the two sides, with no tunnelling, diffusion or count of equivalent paths. Where two fragments meet, a constant is per site, and is to be multiplied by both coverages. The adsorbate's atoms vibrate harmonically on a rigid slab, with imaginary modes and those under 50 cm⁻¹ raised to that, which understates the entropy of what is loosely bound. They leave out the layer's own vibrations and the entropy of its arrangements.", "°C": [200, 300, 400], "forward": {"rev-vdW-DF2_zero_point_change_to_the_top_eV": -0.14, "rev-vdW-DF2_prefactor_over_the_top_at_300_°C_per_s": "2.0e+12", "log10_rate_constant_per_s": {"rev-vdW-DF2": [-4.1, -1.2, 0.8], "r²SCAN+rVV10": [-4.4, -1.4, 0.6], "optB88-vdW": [-5.6, -2.4, -0.2], "RPBE": [-7.0, -3.6, -1.2], "range": [2.9, 2.4, 2.0], "range_without_RPBE": [1.5, 1.2, 1.0]}}, "backward": {"rev-vdW-DF2_zero_point_change_to_the_top_eV": 0.01, "rev-vdW-DF2_prefactor_over_the_top_at_300_°C_per_s": "1.1e+13", "log10_rate_constant_per_s": {"rev-vdW-DF2": [5.7, 7.0, 7.9], "r²SCAN+rVV10": [4.7, 6.2, 7.3], "optB88-vdW": [5.9, 7.2, 8.1], "RPBE": [7.4, 8.4, 9.2], "range": [2.7, 2.2, 1.9], "range_without_RPBE": [1.2, 1.0, 0.8]}}}, "in_rev-vdW-DF2": {"apart": {"Ru(tmm)*": "Ru to 4 Ru; Ru to a spectator's O", "Ru(CH2C(CH)CH2)*": "Ru to 3 Ru; C to 2 Ru; Ru to a spectator's O", "H*": "H to 3 Ru"}, "along_the_path": {"before": {"eV_against_the_top_on_the_structures_mesh": -1.46, "parting_C9–H11_Å": 1.09, "bonded": "Ru to 3 Ru; Ru to a spectator's O"}, "top": {"eV_against_the_top_on_the_structures_mesh": 0.0, "parting_C9–H11_Å": 1.57, "bonded": "Ru to 3 Ru; C to 1 Ru; H to 1 Ru; Ru to a spectator's O"}, "after": {"eV_against_the_top_on_the_structures_mesh": -0.47, "parting_C9–H11_Å": 2.4, "bonded": "Ru to 3 Ru; C to 1 Ru; H to 3 Ru; Ru to a spectator's O"}}, "at_the_top": {"bonds_to_the_slab_Å": {"Ru1–Ru(s)": [2.55, 2.71, 2.81], "C9–Ru(s)": [2.16], "H11–Ru(s)": [1.62]}, "own_bonds_Å": {"Ru1–C2": 2.17, "Ru1–C5": 2.07, "C2–C5": 1.45, "Ru1–C6": 2.25, "C5–C6": 1.41, "Ru1–C9": 2.13, "C5–C9": 1.46}, "bader_charge_e": 0.51, "bader_charges_e": {"Ru1": 0.69, "C2": -0.13, "C5": -0.06, "C6": -0.1, "C9": -0.26}, "work_function_eV": {"the_layer_alone": 6.48, "with_it": 5.22}, "wavenumbers_cm-1": "844i 82 135 155 168 203 257 314 361 440 460 572 692 701 720 753 851 880 921 950 984 1006 1177 1265 1359 1431 1470 1992 3010 3025 3047 3125 3147", "to_the_nearest_spectators_Å": ["Ru1–O(l) 1.94", "H10–O(l) 2.48", "H8–O(l) 2.57"], "structure_Å": "Ru1 0.00 0.00 2.10; C2 -0.67 -0.81 4.00; H3 -0.40 -0.16 4.83; H4 -1.70 -1.18 3.98; C5 0.37 -1.59 3.36; C6 1.64 -0.97 3.29; H7 1.94 -0.27 4.07; H8 2.46 -1.43 2.74; C9 -0.17 -2.12 2.11; H10 -1.17 -2.56 2.26; H11 1.22 -2.56 1.54; Ru(s) 1.69 -0.65 -0.05; Ru(s) 0.32 1.69 0.00; Ru(s) -0.94 -0.66 -0.18; Ru(s) 0.41 -2.91 0.19; O(l) -0.99 1.59 1.60; O(l) -2.31 -4.47 1.18; O(l) 4.40 -2.19 1.24"}}, "notes": ["Ru(tmm)* is bound differently on the clean face (Ru to 4 Ru; C to 1 Ru; C to 3 Ru; C to 2 Ru), so the two faces' values are of unlike states.", "Ru(CH2C(CH)CH2)* is bound differently on the clean face (Ru to 3 Ru; C to 1 Ru (×3)), so the two faces' values are of unlike states.", "The two faces' tops are bound in unlike ways, so their difference includes a change of path."], "run_times": ["a search for a fragment's layers with the learned potential PET-MAD (82 atoms): 707 s on 16 vCPUs (AMD EPYC).", "anneals by molecular dynamics, and relaxations with a learned potential, and not DFT (76 atoms): 113 s on one shared H100.", "relaxations with a learned potential, and not DFT (76 atoms): 1 s on one shared H100.", "rev-vdW-DF2 relaxation of a slab in our DFT code, 5 runs (76 atoms): 34 to 91 s each on 16 vCPUs (AMD EPYC, Intel Xeon).", "rev-vdW-DF2 single point on a slab in our DFT code, with a search for lower electronic states, 4 runs (76 to 87 atoms): 18 to 1,303 s each on 16 vCPUs (AMD EPYC, Intel Xeon).", "a search for a fragment's poses with the learned potential PET-MAD (75 atoms): 240 s on 16 vCPUs (AMD EPYC).", "a search for a step's saddles with the learned potential PET-MAD, 2 runs (75 to 87 atoms): 316 to 1,517 s each on 16 vCPUs (AMD EPYC).", "a search for a fragment's poses among spectators with the learned potential PET-MAD (87 atoms): 359 s on 16 vCPUs (AMD EPYC).", "rev-vdW-DF2 search for a saddle and its ends in our DFT code, with the learned potential PET-MAD choosing the steps (87 atoms): 662 s on 16 vCPUs (AMD EPYC).", "r²SCAN+rVV10 single point on a slab in our DFT code, with a search for lower electronic states, 2 runs (76 to 87 atoms): 155 to 196 s each on 16 vCPUs (AMD EPYC).", "optB88-vdW single point on a slab in our DFT code, with a search for lower electronic states, 2 runs (76 to 87 atoms): 57 to 125 s each on 16 vCPUs (AMD EPYC, Intel Xeon).", "RPBE single point on a slab in our DFT code, with a search for lower electronic states, 2 runs (76 to 87 atoms): 37 to 88 s each on 16 vCPUs (AMD EPYC, Intel Xeon).", "rev-vdW-DF2 force constants of an adsorbate by finite differences in our DFT code, 2 runs (87 atoms): 465 to 954 s each on 16 vCPUs (AMD EPYC)."]}